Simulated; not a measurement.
{"formula": "Bi2Pt2O7", "space_group": "Fd-3m", "property": "point defect", "of": {"defect": "Zr on Bi's site"}, "method": {"name": "r²SCAN supercell at one k-point, searched from several starting structures in PBEsol, corrected for its size, and set against HSE06's band edges", "program": "VASP 6.6.1, with our DFT code for the band edges and the permittivity, and pydefect 0.10.1 for the correction"}, "notes": ["Charges from +1 to −1 were calculated, in a supercell of 88 atoms whose images lie 10.4 Å apart. There, at one mean-value k-point, away from Γ, VASP relaxed eleven defect structures with PBEsol, and then, with r²SCAN, the best at each charge that the defect held. A relaxation stops, often at its first step in the second functional, once it is predicted to gain under 4 meV more in the first or 8 meV in the second, and that gain is counted. One that runs out of steps may have up to 50 meV left. The size correction (after Kumagai and Oba) uses a static permittivity of 34.", "Only the nearest neighbours are listed, so longer bonds may be left out.", "The remaining notes are on the crystal's structure and ground state.", "The ground state's two gaps alone don't show whether spin–orbit coupling has inverted the bands.", "With spin–orbit coupling a gap in r²SCAN is usually too narrow, unless the bands are inverted, so it needn't be nearer the real one than the gap without."], "caution": "Some of these results are doubtful; see the notes after them.", "values": {"host_band_gap_eV": 2.09, "stable_charges": [1, 0], "further_charges_may_be_stable": true, "transition_levels": [{"charges": "+1/0", "above_valence_band_eV": null, "below_conduction_band_eV": null}], "formation_energy_with_fermi_level_at_valence_band_top_eV": {"+1": -0.22, "0": null}, "formation_energy_with_fermi_level_in_mid_gap_eV": 0.83, "growth_for_these_energies": {"chemical_potentials_from_elements_at_0_K_eV": {"Zr": -9.06, "Bi": -1.58}, "in_equilibrium_with": ["the phases into which the crystal would decompose, in its place", "solid Bi₂O₃ from the Materials Project", "solid BiPt₂O₄ from our own calculations", "solid Bi₃Pt₃O₁₁ from the Materials Project", "solid ZrO₂ from the Materials Project"]}, "unpaired_electrons": {"+1": 0, "0": 1}}, "structure": {"origin_choice": 2, "cell": {"a": 10.423}, "sites": [["Bi", "16c", 0, 0, 0], ["Pt", "16d", 0.5, 0.5, 0.5], ["O", "8a", 0.125, 0.125, 0.125], ["O", "48f", 0.4183, 0.125, 0.125]], "relaxed_in": "r²SCAN", "starting_structure": "a calculated one from the Materials Project"}, "ground_state": {"method": "r²SCAN", "program": "our DFT code", "energy_above_hull_meV_per_atom": 11, "magnetic_order": "none"}, "notes_on_the_results": {"notes": ["Aligned by the mean electrostatic potential, HSE06's valence-band top lies 0.71 eV below r²SCAN's, and its conduction-band bottom 0.39 eV above r²SCAN's, whose gap is 0.99 eV with the supercell's settings. These values leave out spin–orbit coupling, which narrows the ground state's gap by 0.25 eV. Unless it is said below, a deep level stays put while those edges move, so its depth changes by that edge's shift.", "It isn't known whether the defect can turn negative.", "At a charge of +1, it has 8 O at 2.00 to 2.69 Å, where Bi had 8 O at 2.26 to 2.54 Å. At a charge of 0 the defect has the localised electron. 41% of its orbital is on one Pt, with 17% in all on two O nearby. The Pt's 6 bonds to O, of 2.04 Å, lengthen by between 0.00 and 0.12 Å.", "By these energies the crystal can't form from O₂ at 1000 K and 1 bar (−1.10 eV for O), so, of the growths that its competing phases allow, the one that needs the least of that gas is taken, whether or not it is the best. These energies put the crystal 11 meV per atom above its competing phases of other formulas, which is within the functional's error, so it is taken as level with them, which narrows the chemical potentials' range or fixes them.", "The following capture's numbers are only for information, and aren't settled, since the energy of one of its two charges isn't. At a charge of 0 the defect can capture a hole from the valence-band top, which frees 1.78 eV. The atoms then move, by 1.9 amu^½ Å in mass-weighted distance, and give 0.46 eV to phonons, so the emission peaks at 1.33 eV. Of that relaxation, 0.13 eV is the correction for the cell's size, mostly for the ions' polarisation beyond it. The motion and its forces are only those within the cell. By the forces that set off that motion, the phonons' mean energy is 52 meV, and so the Huang–Rhys factor is 8.7. That makes the band 0.36 eV wide at half its height in the cold, and 0.42 eV at 300 K. The two states' parabolas cross 0.97 eV up, which is the classical barrier to capture without light. Any error in HSE06's gap passes into these energies.", "Where Zr has a partly filled d or f shell, its levels are less sure, since r²SCAN misplaces such a shell. At a charge of −1 the extra electrons spread widely from each of the search's usual starting structures that settled in PBEsol, whose conduction band lies too low. So four distorted starting structures were relaxed again at a k-point where that band lies 0.08 eV higher. None gave a settled structure with those electrons localised in the gap. A DX centre isn't ruled out.", "At a charge of 0 the electron is loosely trapped. In our tests such ones came out up to 1.1 eV deeper than in HSE06, so that charge's energy and levels aren't settled.", "These numbers aren't settled, and are only for information. With the Fermi level at the valence-band top, the formation energy came out at 1.57 eV at a charge of 0. A localised carrier's energy is from an orbital of the distorted cell without it, and moves with its band edge from r²SCAN to HSE06. Counted from the valence-band top, the runs put the level (+1/0) at 1.78 eV.", "With the Fermi level less than 0.22 eV above the valence-band top its energy is below zero, so it would form until it had pushed the Fermi level back.", "The remaining notes are on the crystal's structure and ground state.", "In our tests on compounds of Rh, Ir, Pd, Pt or Au with oxygen or a halogen, so narrow a gap in r²SCAN was typically 45 to 65% narrower than HSE06's, which may itself be too wide."], "on_the_method": {"known_error": "Twenty donors' levels were 0.15 eV from measured ones on average, but the seven deeper than 0.1 eV were 0.4 off and the worst 1.4; formation energies were 0.5 eV off for Schottky and Frenkel pairs, nearly all in halides, and a like calculation of neutral oxygen vacancies was 0.8 eV off."}}, "run_times": {"this_property": ["Our DFT code, HSE06 single point (22 atoms, 4×4×4 k-mesh): 23 s on 16 vCPUs (AMD EPYC).", "Our DFT code, r²SCAN single point with band energies (22 atoms, 4×4×4 k-mesh, bands at 4 k-points): 14 s on 4 vCPUs (Intel Xeon).", "Our DFT code, r²SCAN DFPT Γ-point phonons, permittivity and Born charges with their ground state (22 atoms, 5×5×5 k-mesh, further k-points of its own for the field's response): 86 s on 16 vCPUs (AMD EPYC).", "Our DFT code, r²SCAN DFPT Γ-point phonons with their ground state (22 atoms, 7×7×7 k-mesh): 2.9 min on 16 vCPUs (AMD EPYC).", "pydefect, finite-size charge corrections, 14 runs: 2 to 3 s each on 4 vCPUs (AMD EPYC), summing to 36 s.", "Its runs, timed or not, include those on the perfect crystal, and any on an element, but not those behind its hull of competing phases."]}}